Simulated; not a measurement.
{"series": "interstitial Ga in a stack of amorphous HfO₂ on amorphous InGaZn₄O₇, by its depth at interface 2, amorphous InGaZn₄O₇ over amorphous HfO₂", "what_changes": "its depth, and with it the local bonds and strain, and the potential of any built-in field, which in a glass is an accident of this small cell", "about": "These values are gathered from the members' own records, and the series may have further members that aren't given here. A pair of members is compared in the methods that have both. The methods disagree on it if two put it in opposite orders, each by more than any stated margin, and it's otherwise too close to tell if one is within that margin. Signs are counted likewise. A percentage is null where the mean size is within the margin. Agreement between methods doesn't show that they're right.", "quantities": [{"quantity": "the formation energy of charge +3, in eV, with atoms exchanged with their elements and the Fermi level at the valence edge of amorphous InGaZn₄O₇", "methods_and_checks": ["Plane-wave PAW DFT, with waves that fade out about a cutoff of 510 eV and end at 561, the one k-point (¼, ¼, ¼) and 0.01 eV of Gaussian smearing. The meta-GGA r²SCAN and the screened hybrid HSE06 each relaxed all the atoms, at a fixed lattice. Each cell is a periodic stack of 200 to 350 atoms or so, and a charge's images are corrected for in a model of layered dielectrics. Each charge has the lowest form that a search found near that site with the charge kept at the defect. Where a level lies outside the stack's gap, one of its charges is only metastable, and may lie several eV over a form that gives its carrier to the bands. A layer's band edges are calculated apart, in the same functional on a k-mesh, and lined up by the potential at its inner atoms. They are the bulk material's, and lack a thin layer's confinement, though a monolayer's are those of the lone sheet. A crystal's have r²SCAN's shift from spin–orbit coupling, which nothing else has, and a glass's lie in the tails of its bands. Against 10 measured levels of dangling bonds at Si and SiC under SiO₂, HSE06 was 0.58 eV off on average (28% of the gap). That failed our check, as it did no better between like cases than predicting no change. On Si its +1/0 levels were on average 0.31 eV too low (28%), and its 0/−1 levels 0.13 eV too high (12%). On SiC those of a C adatom over a second-layer C, which may not be the measured centre, were 2.01 eV too high (62%). Against 46 measured levels of main-group defects in bulk crystals, placed in the middle of such stacks' channels, HSE06 gave a value for 43, and was 0.13 eV off on average (7% of the gap). That missed our marks, but beat predicting no change between like cases. Against 24 measured levels of transition metals placed likewise, HSE06 was 0.18 eV off on average (13% of the gap). That passed our check. Against 9 measured levels in insulators, which are less surely assigned, HSE06 gave a value for 7, and was 0.54 eV off on average (8% of the insulator's calculated gap), mostly too low. That missed our marks, but beat predicting no change between like cases. Against 36 measured valence offsets at insulators, HSE06 was 0.73 eV off on average (36% of their size), mostly too low. That missed our marks, but beat predicting no change between like cases. HSE06's isotropic hyperfine couplings were a median of 22% from 9 measured ones. That missed our marks, but beat predicting no change between like cases."], "members": [{"member": "5.0 Å into the amorphous HfO₂ from interface 1, amorphous InGaZn₄O₇ under amorphous HfO₂ (started beside O72)", "note": "Its own record counts from the other face of amorphous InGaZn₄O₇, whose edge differs by +0.03 eV in HSE06.", "HSE06": -8.11, "HISS": -9.87, "r²SCAN": -5.46}, {"member": "0.5 Å into the amorphous HfO₂ from interface 2, amorphous InGaZn₄O₇ over amorphous HfO₂ (started beside O108)", "HSE06": -8.95, "HISS": -10.66, "r²SCAN": -6.42}, {"member": "0.5 Å into the amorphous HfO₂ from interface 2, amorphous InGaZn₄O₇ over amorphous HfO₂ (started beside O257)", "HSE06": -8.95, "HISS": -10.66, "r²SCAN": -6.42}, {"member": "1.0 Å into the amorphous InGaZn₄O₇ from interface 2, amorphous InGaZn₄O₇ over amorphous HfO₂ (started beside O188)", "note": "In HSE06 these atoms have left their sites in the clean stack, by up to 2.7 Å: in charge +3, Zn58 and O193. The energies and levels of such a charge include that rearrangement. In HSE06's charge +3 the stack has rebonded well beyond the defect, and an atom over 5 Å away has moved by over 1 Å. Its energy and levels include that rearrangement. In HSE06's charge +3 the added atom has pushed one of the stack's own over 2 Å away. The place given is the added atom's, and the trap may lie several Å from it. In HSE06's charge +3 the atoms that have moved or rebonded reach nearly or right across the cell, so that form may need its own periodic images. ", "HSE06": -9.76, "HISS": -11.45, "r²SCAN": -7.22}, {"member": "4.0 Å into the amorphous InGaZn₄O₇ from interface 2, amorphous InGaZn₄O₇ over amorphous HfO₂ (started beside O193)", "note": "In HSE06's charge +3 the stack has rebonded well beyond the defect, and an atom over 5 Å away has moved by over 1 Å. Its energy and levels include that rearrangement. In HSE06's charge +3 the atoms that have moved or rebonded reach nearly or right across the cell, so that form may need its own periodic images. ", "HSE06": -8.66, "HISS": -10.45, "r²SCAN": -6.11}, {"member": "6.8 Å into the amorphous InGaZn₄O₇ from interface 1, amorphous InGaZn₄O₇ under amorphous HfO₂ (started beside O102)", "note": "In HSE06 these atoms have left their sites in the clean stack, by up to 3.6 Å: in charge +3, Zn43 and Zn49. The energies and levels of such a charge include that rearrangement. In charge +3 the atoms ended in different forms in HSE06 and r²SCAN, so part of their difference is one of structure. In HSE06's charge +3 the stack has rebonded well beyond the defect, and an atom over 5 Å away has moved by over 1 Å. Its energy and levels include that rearrangement. In HSE06's charge +3 the added atom has pushed one of the stack's own over 2 Å away. The place given is the added atom's, and the trap may lie several Å from it. In HSE06's charge +3 the atoms that have moved or rebonded reach nearly or right across the cell, so that form may need its own periodic images. ", "HSE06": -7.88, "HISS": -9.65, "r²SCAN": -5.35}], "agreement": {"margin": 0.05, "all methods": {"on_each_member's_sign": {"agree": 6, "disagree": 0}, "on_each_pair's_order": {"agree": 14, "disagree": 0, "too_close_to_tell": 1}}, "HISS against HSE06": {"on_each_member's_sign": {"agree": 6, "disagree": 0}, "on_each_pair's_order": {"agree": 14, "disagree": 0, "too_close_to_tell": 1}, "mean_difference": -1.74, "mean_absolute_difference_as_percent_of_the_mean_size": 19.9, "mean_absolute_difference_in_changes_between_members_as_percent_of_their_mean_size": 6.0}, "r²SCAN against HSE06": {"on_each_member's_sign": {"agree": 6, "disagree": 0}, "on_each_pair's_order": {"agree": 14, "disagree": 0, "too_close_to_tell": 1}, "mean_difference": 2.55, "mean_absolute_difference_as_percent_of_the_mean_size": 29.3, "mean_absolute_difference_in_changes_between_members_as_percent_of_their_mean_size": 5.5}}}, {"quantity": "the level +3/+1, in eV over the valence edge of amorphous InGaZn₄O₇", "methods_and_checks": ["Plane-wave PAW DFT, with waves that fade out about a cutoff of 510 eV and end at 561, the one k-point (¼, ¼, ¼) and 0.01 eV of Gaussian smearing. The meta-GGA r²SCAN and the screened hybrid HSE06 each relaxed all the atoms, at a fixed lattice. Each cell is a periodic stack of 200 to 350 atoms or so, and a charge's images are corrected for in a model of layered dielectrics. Each charge has the lowest form that a search found near that site with the charge kept at the defect. Where a level lies outside the stack's gap, one of its charges is only metastable, and may lie several eV over a form that gives its carrier to the bands. A layer's band edges are calculated apart, in the same functional on a k-mesh, and lined up by the potential at its inner atoms. They are the bulk material's, and lack a thin layer's confinement, though a monolayer's are those of the lone sheet. A crystal's have r²SCAN's shift from spin–orbit coupling, which nothing else has, and a glass's lie in the tails of its bands. Against 10 measured levels of dangling bonds at Si and SiC under SiO₂, HSE06 was 0.58 eV off on average (28% of the gap). That failed our check, as it did no better between like cases than predicting no change. On Si its +1/0 levels were on average 0.31 eV too low (28%), and its 0/−1 levels 0.13 eV too high (12%). On SiC those of a C adatom over a second-layer C, which may not be the measured centre, were 2.01 eV too high (62%). Against 46 measured levels of main-group defects in bulk crystals, placed in the middle of such stacks' channels, HSE06 gave a value for 43, and was 0.13 eV off on average (7% of the gap). That missed our marks, but beat predicting no change between like cases. Against 24 measured levels of transition metals placed likewise, HSE06 was 0.18 eV off on average (13% of the gap). That passed our check. Against 9 measured levels in insulators, which are less surely assigned, HSE06 gave a value for 7, and was 0.54 eV off on average (8% of the insulator's calculated gap), mostly too low. That missed our marks, but beat predicting no change between like cases. Against 36 measured valence offsets at insulators, HSE06 was 0.73 eV off on average (36% of their size), mostly too low. That missed our marks, but beat predicting no change between like cases. HSE06's isotropic hyperfine couplings were a median of 22% from 9 measured ones. That missed our marks, but beat predicting no change between like cases."], "members": [{"member": "in charge +3, 0.5 Å into the amorphous HfO₂ from interface 2, amorphous InGaZn₄O₇ over amorphous HfO₂; in charge +1, 0.1 Å into the amorphous HfO₂ from interface 2, amorphous InGaZn₄O₇ over amorphous HfO₂ (started beside O108)", "HSE06": 3.11, "HISS": 3.69, "TASK": 2.49, "r²SCAN": 2.22}, {"member": "in charge +3, 0.5 Å into the amorphous HfO₂ from interface 2, amorphous InGaZn₄O₇ over amorphous HfO₂; in charge +1, 0.1 Å into the amorphous HfO₂ from interface 2, amorphous InGaZn₄O₇ over amorphous HfO₂ (started beside O257)", "HSE06": 3.12, "HISS": 3.7, "TASK": 2.49, "r²SCAN": 2.22}], "agreement": {"margin": 0.05, "HISS against HSE06": {"on_each_member's_sign": {"agree": 2, "disagree": 0}, "on_each_pair's_order": {"agree": 0, "disagree": 0, "too_close_to_tell": 1}, "mean_difference": 0.58, "mean_absolute_difference_as_percent_of_the_mean_size": 18.6, "mean_absolute_difference_in_changes_between_members_as_percent_of_their_mean_size": null}, "TASK against HSE06": {"on_each_member's_sign": {"agree": 2, "disagree": 0}, "on_each_pair's_order": {"agree": 0, "disagree": 0, "too_close_to_tell": 1}, "mean_difference": -0.625, "mean_absolute_difference_as_percent_of_the_mean_size": 20.1, "mean_absolute_difference_in_changes_between_members_as_percent_of_their_mean_size": null}, "r²SCAN against HSE06": {"on_each_member's_sign": {"agree": 2, "disagree": 0}, "on_each_pair's_order": {"agree": 0, "disagree": 0, "too_close_to_tell": 1}, "mean_difference": -0.895, "mean_absolute_difference_as_percent_of_the_mean_size": 28.7, "mean_absolute_difference_in_changes_between_members_as_percent_of_their_mean_size": null}}}, {"quantity": "the level +3/+2, in eV over the valence edge of amorphous InGaZn₄O₇", "methods_and_checks": ["Plane-wave PAW DFT, with waves that fade out about a cutoff of 510 eV and end at 561, the one k-point (¼, ¼, ¼) and 0.01 eV of Gaussian smearing. The meta-GGA r²SCAN and the screened hybrid HSE06 each relaxed all the atoms, at a fixed lattice. Each cell is a periodic stack of 200 to 350 atoms or so, and a charge's images are corrected for in a model of layered dielectrics. Each charge has the lowest form that a search found near that site with the charge kept at the defect. Where a level lies outside the stack's gap, one of its charges is only metastable, and may lie several eV over a form that gives its carrier to the bands. A layer's band edges are calculated apart, in the same functional on a k-mesh, and lined up by the potential at its inner atoms. They are the bulk material's, and lack a thin layer's confinement, though a monolayer's are those of the lone sheet. A crystal's have r²SCAN's shift from spin–orbit coupling, which nothing else has, and a glass's lie in the tails of its bands. Against 10 measured levels of dangling bonds at Si and SiC under SiO₂, HSE06 was 0.58 eV off on average (28% of the gap). That failed our check, as it did no better between like cases than predicting no change. On Si its +1/0 levels were on average 0.31 eV too low (28%), and its 0/−1 levels 0.13 eV too high (12%). On SiC those of a C adatom over a second-layer C, which may not be the measured centre, were 2.01 eV too high (62%). Against 46 measured levels of main-group defects in bulk crystals, placed in the middle of such stacks' channels, HSE06 gave a value for 43, and was 0.13 eV off on average (7% of the gap). That missed our marks, but beat predicting no change between like cases. Against 24 measured levels of transition metals placed likewise, HSE06 was 0.18 eV off on average (13% of the gap). That passed our check. Against 9 measured levels in insulators, which are less surely assigned, HSE06 gave a value for 7, and was 0.54 eV off on average (8% of the insulator's calculated gap), mostly too low. That missed our marks, but beat predicting no change between like cases. Against 36 measured valence offsets at insulators, HSE06 was 0.73 eV off on average (36% of their size), mostly too low. That missed our marks, but beat predicting no change between like cases. HSE06's isotropic hyperfine couplings were a median of 22% from 9 measured ones. That missed our marks, but beat predicting no change between like cases."], "members": [{"member": "in charge +3, 0.5 Å into the amorphous HfO₂ from interface 2, amorphous InGaZn₄O₇ over amorphous HfO₂; in charge +2, 0.1 Å into the amorphous InGaZn₄O₇ from interface 2, amorphous InGaZn₄O₇ over amorphous HfO₂ (started beside O108)", "note": "In HSE06 these two charges are never the lowest together.", "HSE06": 4.12, "HISS": 4.69, "TASK": 3.58, "r²SCAN": 3.14}, {"member": "in charge +3, 0.5 Å into the amorphous HfO₂ from interface 2, amorphous InGaZn₄O₇ over amorphous HfO₂; in charge +2, 0.1 Å into the amorphous InGaZn₄O₇ from interface 2, amorphous InGaZn₄O₇ over amorphous HfO₂ (started beside O257)", "note": "In HSE06 these two charges are never the lowest together.", "HSE06": 4.12, "HISS": 4.69, "TASK": 3.58, "r²SCAN": 3.14}], "agreement": {"margin": 0.05, "HISS against HSE06": {"on_each_member's_sign": {"agree": 2, "disagree": 0}, "on_each_pair's_order": {"agree": 0, "disagree": 0, "too_close_to_tell": 1}, "mean_difference": 0.57, "mean_absolute_difference_as_percent_of_the_mean_size": 13.8, "mean_absolute_difference_in_changes_between_members_as_percent_of_their_mean_size": null}, "TASK against HSE06": {"on_each_member's_sign": {"agree": 2, "disagree": 0}, "on_each_pair's_order": {"agree": 0, "disagree": 0, "too_close_to_tell": 1}, "mean_difference": -0.54, "mean_absolute_difference_as_percent_of_the_mean_size": 13.1, "mean_absolute_difference_in_changes_between_members_as_percent_of_their_mean_size": null}, "r²SCAN against HSE06": {"on_each_member's_sign": {"agree": 2, "disagree": 0}, "on_each_pair's_order": {"agree": 0, "disagree": 0, "too_close_to_tell": 1}, "mean_difference": -0.98, "mean_absolute_difference_as_percent_of_the_mean_size": 23.8, "mean_absolute_difference_in_changes_between_members_as_percent_of_their_mean_size": null}}}, {"quantity": "the formation energy of charge +1, in eV, with atoms exchanged with their elements and the Fermi level at the valence edge of amorphous InGaZn₄O₇", "methods_and_checks": ["Plane-wave PAW DFT, with waves that fade out about a cutoff of 510 eV and end at 561, the one k-point (¼, ¼, ¼) and 0.01 eV of Gaussian smearing. The meta-GGA r²SCAN and the screened hybrid HSE06 each relaxed all the atoms, at a fixed lattice. Each cell is a periodic stack of 200 to 350 atoms or so, and a charge's images are corrected for in a model of layered dielectrics. Each charge has the lowest form that a search found near that site with the charge kept at the defect. Where a level lies outside the stack's gap, one of its charges is only metastable, and may lie several eV over a form that gives its carrier to the bands. A layer's band edges are calculated apart, in the same functional on a k-mesh, and lined up by the potential at its inner atoms. They are the bulk material's, and lack a thin layer's confinement, though a monolayer's are those of the lone sheet. A crystal's have r²SCAN's shift from spin–orbit coupling, which nothing else has, and a glass's lie in the tails of its bands. Against 10 measured levels of dangling bonds at Si and SiC under SiO₂, HSE06 was 0.58 eV off on average (28% of the gap). That failed our check, as it did no better between like cases than predicting no change. On Si its +1/0 levels were on average 0.31 eV too low (28%), and its 0/−1 levels 0.13 eV too high (12%). On SiC those of a C adatom over a second-layer C, which may not be the measured centre, were 2.01 eV too high (62%). Against 46 measured levels of main-group defects in bulk crystals, placed in the middle of such stacks' channels, HSE06 gave a value for 43, and was 0.13 eV off on average (7% of the gap). That missed our marks, but beat predicting no change between like cases. Against 24 measured levels of transition metals placed likewise, HSE06 was 0.18 eV off on average (13% of the gap). That passed our check. Against 9 measured levels in insulators, which are less surely assigned, HSE06 gave a value for 7, and was 0.54 eV off on average (8% of the insulator's calculated gap), mostly too low. That missed our marks, but beat predicting no change between like cases. Against 36 measured valence offsets at insulators, HSE06 was 0.73 eV off on average (36% of their size), mostly too low. That missed our marks, but beat predicting no change between like cases. HSE06's isotropic hyperfine couplings were a median of 22% from 9 measured ones. That missed our marks, but beat predicting no change between like cases."], "members": [{"member": "0.1 Å into the amorphous HfO₂ from interface 2, amorphous InGaZn₄O₇ over amorphous HfO₂ (started beside O108)", "HSE06": -2.72, "HISS": -3.27, "r²SCAN": -1.99}, {"member": "0.1 Å into the amorphous HfO₂ from interface 2, amorphous InGaZn₄O₇ over amorphous HfO₂ (started beside O257)", "HSE06": -2.72, "HISS": -3.27, "r²SCAN": -1.99}], "agreement": {"margin": 0.05, "all methods": {"on_each_member's_sign": {"agree": 2, "disagree": 0}, "on_each_pair's_order": {"agree": 0, "disagree": 0, "too_close_to_tell": 1}}, "HISS against HSE06": {"on_each_member's_sign": {"agree": 2, "disagree": 0}, "on_each_pair's_order": {"agree": 0, "disagree": 0, "too_close_to_tell": 1}, "mean_difference": -0.55, "mean_absolute_difference_as_percent_of_the_mean_size": 20.2, "mean_absolute_difference_in_changes_between_members_as_percent_of_their_mean_size": null}, "r²SCAN against HSE06": {"on_each_member's_sign": {"agree": 2, "disagree": 0}, "on_each_pair's_order": {"agree": 0, "disagree": 0, "too_close_to_tell": 1}, "mean_difference": 0.73, "mean_absolute_difference_as_percent_of_the_mean_size": 26.8, "mean_absolute_difference_in_changes_between_members_as_percent_of_their_mean_size": null}}}, {"quantity": "the level +2/+1, in eV over the valence edge of amorphous InGaZn₄O₇", "methods_and_checks": ["Plane-wave PAW DFT, with waves that fade out about a cutoff of 510 eV and end at 561, the one k-point (¼, ¼, ¼) and 0.01 eV of Gaussian smearing. The meta-GGA r²SCAN and the screened hybrid HSE06 each relaxed all the atoms, at a fixed lattice. Each cell is a periodic stack of 200 to 350 atoms or so, and a charge's images are corrected for in a model of layered dielectrics. Each charge has the lowest form that a search found near that site with the charge kept at the defect. Where a level lies outside the stack's gap, one of its charges is only metastable, and may lie several eV over a form that gives its carrier to the bands. A layer's band edges are calculated apart, in the same functional on a k-mesh, and lined up by the potential at its inner atoms. They are the bulk material's, and lack a thin layer's confinement, though a monolayer's are those of the lone sheet. A crystal's have r²SCAN's shift from spin–orbit coupling, which nothing else has, and a glass's lie in the tails of its bands. Against 10 measured levels of dangling bonds at Si and SiC under SiO₂, HSE06 was 0.58 eV off on average (28% of the gap). That failed our check, as it did no better between like cases than predicting no change. On Si its +1/0 levels were on average 0.31 eV too low (28%), and its 0/−1 levels 0.13 eV too high (12%). On SiC those of a C adatom over a second-layer C, which may not be the measured centre, were 2.01 eV too high (62%). Against 46 measured levels of main-group defects in bulk crystals, placed in the middle of such stacks' channels, HSE06 gave a value for 43, and was 0.13 eV off on average (7% of the gap). That missed our marks, but beat predicting no change between like cases. Against 24 measured levels of transition metals placed likewise, HSE06 was 0.18 eV off on average (13% of the gap). That passed our check. Against 9 measured levels in insulators, which are less surely assigned, HSE06 gave a value for 7, and was 0.54 eV off on average (8% of the insulator's calculated gap), mostly too low. That missed our marks, but beat predicting no change between like cases. Against 36 measured valence offsets at insulators, HSE06 was 0.73 eV off on average (36% of their size), mostly too low. That missed our marks, but beat predicting no change between like cases. HSE06's isotropic hyperfine couplings were a median of 22% from 9 measured ones. That missed our marks, but beat predicting no change between like cases."], "members": [{"member": "in charge +2, 0.1 Å into the amorphous InGaZn₄O₇ from interface 2, amorphous InGaZn₄O₇ over amorphous HfO₂; in charge +1, 0.1 Å into the amorphous HfO₂ from interface 2, amorphous InGaZn₄O₇ over amorphous HfO₂ (started beside O108)", "note": "In HSE06 these two charges are never the lowest together.", "HSE06": 2.11, "HISS": 2.7, "TASK": 1.41, "r²SCAN": 1.29}, {"member": "in charge +2, 0.1 Å into the amorphous InGaZn₄O₇ from interface 2, amorphous InGaZn₄O₇ over amorphous HfO₂; in charge +1, 0.1 Å into the amorphous HfO₂ from interface 2, amorphous InGaZn₄O₇ over amorphous HfO₂ (started beside O257)", "note": "In HSE06 these two charges are never the lowest together.", "HSE06": 2.11, "HISS": 2.7, "TASK": 1.41, "r²SCAN": 1.3}], "agreement": {"margin": 0.05, "HISS against HSE06": {"on_each_member's_sign": {"agree": 2, "disagree": 0}, "on_each_pair's_order": {"agree": 0, "disagree": 0, "too_close_to_tell": 1}, "mean_difference": 0.59, "mean_absolute_difference_as_percent_of_the_mean_size": 28.0, "mean_absolute_difference_in_changes_between_members_as_percent_of_their_mean_size": null}, "TASK against HSE06": {"on_each_member's_sign": {"agree": 2, "disagree": 0}, "on_each_pair's_order": {"agree": 0, "disagree": 0, "too_close_to_tell": 1}, "mean_difference": -0.7, "mean_absolute_difference_as_percent_of_the_mean_size": 33.2, "mean_absolute_difference_in_changes_between_members_as_percent_of_their_mean_size": null}, "r²SCAN against HSE06": {"on_each_member's_sign": {"agree": 2, "disagree": 0}, "on_each_pair's_order": {"agree": 0, "disagree": 0, "too_close_to_tell": 1}, "mean_difference": -0.815, "mean_absolute_difference_as_percent_of_the_mean_size": 38.6, "mean_absolute_difference_in_changes_between_members_as_percent_of_their_mean_size": null}}}, {"quantity": "the formation energy of charge +2, in eV, with atoms exchanged with their elements and the Fermi level at the valence edge of amorphous InGaZn₄O₇", "methods_and_checks": ["Plane-wave PAW DFT, with waves that fade out about a cutoff of 510 eV and end at 561, the one k-point (¼, ¼, ¼) and 0.01 eV of Gaussian smearing. The meta-GGA r²SCAN and the screened hybrid HSE06 each relaxed all the atoms, at a fixed lattice. Each cell is a periodic stack of 200 to 350 atoms or so, and a charge's images are corrected for in a model of layered dielectrics. Each charge has the lowest form that a search found near that site with the charge kept at the defect. Where a level lies outside the stack's gap, one of its charges is only metastable, and may lie several eV over a form that gives its carrier to the bands. A layer's band edges are calculated apart, in the same functional on a k-mesh, and lined up by the potential at its inner atoms. They are the bulk material's, and lack a thin layer's confinement, though a monolayer's are those of the lone sheet. A crystal's have r²SCAN's shift from spin–orbit coupling, which nothing else has, and a glass's lie in the tails of its bands. Against 10 measured levels of dangling bonds at Si and SiC under SiO₂, HSE06 was 0.58 eV off on average (28% of the gap). That failed our check, as it did no better between like cases than predicting no change. On Si its +1/0 levels were on average 0.31 eV too low (28%), and its 0/−1 levels 0.13 eV too high (12%). On SiC those of a C adatom over a second-layer C, which may not be the measured centre, were 2.01 eV too high (62%). Against 46 measured levels of main-group defects in bulk crystals, placed in the middle of such stacks' channels, HSE06 gave a value for 43, and was 0.13 eV off on average (7% of the gap). That missed our marks, but beat predicting no change between like cases. Against 24 measured levels of transition metals placed likewise, HSE06 was 0.18 eV off on average (13% of the gap). That passed our check. Against 9 measured levels in insulators, which are less surely assigned, HSE06 gave a value for 7, and was 0.54 eV off on average (8% of the insulator's calculated gap), mostly too low. That missed our marks, but beat predicting no change between like cases. Against 36 measured valence offsets at insulators, HSE06 was 0.73 eV off on average (36% of their size), mostly too low. That missed our marks, but beat predicting no change between like cases. HSE06's isotropic hyperfine couplings were a median of 22% from 9 measured ones. That missed our marks, but beat predicting no change between like cases."], "members": [{"member": "0.1 Å into the amorphous InGaZn₄O₇ from interface 2, amorphous InGaZn₄O₇ over amorphous HfO₂ (started beside O108)", "HSE06": -4.83, "HISS": -5.97, "r²SCAN": -3.28}, {"member": "0.1 Å into the amorphous InGaZn₄O₇ from interface 2, amorphous InGaZn₄O₇ over amorphous HfO₂ (started beside O257)", "HSE06": -4.83, "HISS": -5.97, "r²SCAN": -3.28}], "agreement": {"margin": 0.05, "all methods": {"on_each_member's_sign": {"agree": 2, "disagree": 0}, "on_each_pair's_order": {"agree": 0, "disagree": 0, "too_close_to_tell": 1}}, "HISS against HSE06": {"on_each_member's_sign": {"agree": 2, "disagree": 0}, "on_each_pair's_order": {"agree": 0, "disagree": 0, "too_close_to_tell": 1}, "mean_difference": -1.14, "mean_absolute_difference_as_percent_of_the_mean_size": 23.6, "mean_absolute_difference_in_changes_between_members_as_percent_of_their_mean_size": null}, "r²SCAN against HSE06": {"on_each_member's_sign": {"agree": 2, "disagree": 0}, "on_each_pair's_order": {"agree": 0, "disagree": 0, "too_close_to_tell": 1}, "mean_difference": 1.55, "mean_absolute_difference_as_percent_of_the_mean_size": 32.1, "mean_absolute_difference_in_changes_between_members_as_percent_of_their_mean_size": null}}}]}